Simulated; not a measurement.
{"formula": "CaCoP", "space_group": "P2_13", "property": "orbital make-up of the electronic states", "method": {"name": "r²SCAN, with Löwdin's projections of the states", "program": "our DFT code", "known_error": "In our tests on 61 crystals, our DFT code and VASP agreed within 0.05 eV on a centre and 1 point on a share nine times in ten, but another choice of orbitals often changes a share by 10 to 60% of itself, and typically moves a centre by 0.1 eV, or by 0.3 for an early metal's d and 0.7 for a metal's p."}, "notes": ["Our DFT code projects the states on free atoms' orbitals, made orthogonal by Löwdin's method, and our own script averages over energy, so counts and shares are approximate.", "A shell's centre is the mean energy of the middle 80% of its filled states, over all its element's atoms, and its marks are the means around their 10% and 90% points. Its count includes its share of the bonds, so a formally empty shell has one too.", "Energies are from the Fermi level, and states are counted down to −12 eV, or −17 for P 3p. A shell may have gaps between its marks, so its centre is a mean and needn't be a level. Weight in a distant band can pull a mark far out, and the centre too.", "Densities of states are of both spins, and are converged to about 5%, except beside narrow peaks and in dips. Those at the Fermi level are averaged over about 0.1 eV, so beside a steep edge they take in its tail.", "The rest of the states lies in shells that aren't named, such as most elements' outer s, or in no orbital, as between the atoms. Most metals' empty p shells aren't projected on, so their neighbours' counts and shares take in part of that weight.", "The empty d shell of Ca is projected on for the shares, and not for the counts.", "The d shell of Ca is wide enough to take in part of the neighbours' states, so its weight at the Fermi level can be too high.", "The remaining notes are on the crystal's structure and ground state.", "r²SCAN puts the magnetic metals Cr, Fe and Co too low in energy beside many of their compounds, so one that has been made can seem unstable, most of all where that element is among its competing phases."], "caution": "The crystal's structure or ground state is in some doubt; see the notes after the results.", "structure": {"cell": {"a": 5.927}, "sites": [["Ca", "4a", 0.1226, 0.1226, 0.1226], ["Co", "4a", 0.4092, 0.4092, 0.4092], ["P", "4a", 0.8375, 0.8375, 0.8375]], "relaxed_in": "r²SCAN", "starting_structure": "a calculated one from the Open Quantum Materials Database"}, "values": {"filled_shells": {"Co 3d": {"electrons_per_atom": 8.2, "centre_eV": -1.51, "lower_mark_eV": -4.0, "upper_mark_eV": -0.5}, "P 3p": {"electrons_per_atom": 4.2, "centre_eV": -3.96, "lower_mark_eV": -5.3, "upper_mark_eV": -1.7}}, "states_at_the_fermi_level_per_eV_per_atom": 0.27, "mean_states_per_eV_per_atom_in_ranges_from_the_fermi_level": {"−1.5 to 0 eV": 1.38, "−0.3 to 0 eV": 0.38, "0 to 0.3 eV": 0.23, "0 to 1.5 eV": 0.41}, "shares_at_the_fermi_level_percent": {"Co 3d": 56, "P 3p": 20, "Ca 3d": 15, "the rest": 9}, "states_at_the_fermi_level_per_eV_per_atom_of_its_element": {"Ca 3d": 0.12, "Co 3d": 0.44, "P 3p": 0.16}}, "ground_state": {"method": "r²SCAN", "program": "our DFT code", "energy_above_hull_meV_per_atom": 111, "magnetic_order": "none"}, "notes_on_the_results": {"notes": ["Within 1.5 eV of the Fermi level the density of states, per eV and atom and averaged over about 0.1 eV, is highest (2.42) at −1.25 eV. It stays above half of that from −1.73 to −1.12 eV, which reaches beyond those 1.5 eV. Within 1.5 eV of the Fermi level it is lowest (0.16) at +0.85 eV.", "The remaining notes are on the crystal's structure and ground state.", "Another structure of this formula, one from Alexandria in space group P4/nmm, lies 23 meV per atom below the crystal."]}, "run_times": {"this_property": ["Our DFT code, r²SCAN single point with density of states, 2 runs (12 atoms, 6×6×6 k-mesh, 11×11×11 k-mesh for the density of states): 19 to 26 s each on 16 vCPUs (AMD EPYC).", "Of these, the runs added for the analysis of the shells (methods run: r²SCAN) used 5.1 vCPU-minutes.", "Of these, the runs added for the analysis of the Fermi level (methods run: r²SCAN) used 6.9 vCPU-minutes.", "A calculation may also rest on runs that weren't added for it."]}}